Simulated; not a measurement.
{"formula": "Ti", "space_group": "P6_3/mmc", "property": "the elastic constants, and the bulk, shear and Young's moduli, in a hybrid", "method": {"name": "small strains in a hybrid, starting from the crystal as relaxed in HSEsol", "program": "dft", "run_in": "HSEsol", "as_run": ["The DFT code strained the relaxed crystal in HSEsol. Its stresses are corrected for a coarse k-mesh by runs of r²SCAN. r²SCAN has next to no gap there, so that correction is rough."], "in_general": "The crystal is strained slightly along each independent direction, in the hybrid that relaxed it and its own magnetic order. Each cell's atoms are relaxed on a coarse k-mesh, and r²SCAN's change of stress on a fine one corrects for that, except in a magnetic or correlated insulator, or where a strain nearly closes r²SCAN's gap. The moduli are Hill's means at 0 K. The DFT code relaxes the crystal and each strained cell's atoms, and gives the stresses. Our own scripts combine them and fit the constants.", "caveats": ["Those differ slightly, which adds to the error of any difference between the runs, and can by itself fail a check."]}, "caution": "Some of these results are doubtful; see the notes after them.", "values": {"bulk_modulus_in_GPa": 133, "shear_modulus_in_GPa": 74, "Young's_modulus_in_GPa": 186}, "structure": {"cell": {"a": 2.901, "c": 4.588}, "sites": [["Ti", "2c", "1/3", "2/3", 0.25]], "relaxed_in": "HSEsol", "starting_structure": "a measured one from the Crystallography Open Database"}, "notes_on_the_results": {"notes": ["The DFT code strained the relaxed crystal in HSEsol. Its stresses are corrected for a coarse k-mesh by runs of r²SCAN. r²SCAN has next to no gap there, so that correction is rough.", "Elastic constants in GPa (atoms relaxed under strains of about 2%, x along a and y in the plane of a and b): C₁₁ = 232, C₁₂ = 88.4, C₁₃ = 81.6, C₃₃ = 233, C₄₄ = 73.9.", "A polycrystal, by Hill's mean: bulk modulus 133 GPa, shear modulus 73.5 GPa, Young's modulus 186 GPa, Poisson's ratio 0.27.", "With 2,560 k-points on the coarse mesh in place of 1,764, the bulk and shear moduli are 133 and 73.4 GPa, and single strains' stiffnesses move by up to 1%.", "Held at the hybrid's lattice and not its own, and with its atoms relaxed, r²SCAN gives a bulk modulus of 132 GPa and a shear modulus of 55.0 GPa."], "on_the_method": {"caveats": ["With 2,560 k-points on the coarse mesh in place of 1,764, the bulk and shear moduli are 133 and 73.4 GPa, and single strains' stiffnesses move by up to 1%."]}}, "run_times": {"this_calculation": ["r²SCAN relaxation in a fixed cell for the elastic constants, 5 runs (2 atoms, 14,112 k-points): from 3 s (1 step) to 49 s (3 steps) on 16 vCPUs (AMD EPYC), summing to 89 s.", "HSEsol relaxation in a fixed cell for the elastic constants, 4 runs (2 atoms, 1,764 k-points): from 47 s (1 step) to 5.1 min (4 steps) on 16 vCPUs, summing to 14 min.", "r²SCAN single point for the elastic constants, 8 runs (2 atoms): from 3 s (1,764 k-points) to 12 s (2,560 k-points) on 4 vCPUs, summing to 45 s.", "r²SCAN single point for the elastic constants, 2 runs (2 atoms, 14,112 k-points): 10 s each on 4 vCPUs (Intel Xeon).", "r²SCAN single point for the elastic constants, 2 runs (2 atoms, 14,112 k-points): 15 to 23 s each on 16 vCPUs.", "HSEsol single point for the elastic constants, 4 runs (2 atoms, 2,560 k-points): 50 s to 5.3 min each on 16 vCPUs, summing to 13 min.", "Together these used 7.7 vCPU-hours."]}}